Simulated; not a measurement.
{"formula": "Y4Ru7Ge6", "space_group": "Im-3m", "property": "optical response and colour of a metal", "method": {"name": "r²SCAN", "program": "dft", "known_error": "In our tests on 21 metals, its reflectance near 633 nm missed the measured one by 4 percentage points in the median, but by 19 to 28 in copper, TiN and AuAl₂, and in an earlier test by 38 in VN."}, "notes": ["The spectrum is that of independent particles, without local fields or spin–orbit coupling. The free electrons' damping isn't calculated, but taken as 0.1 eV. The transitions between bands are smeared by 0.1 eV, and their lifetimes, which would smooth peaks and dips, are left out.", "A reflectance is a flat surface's at normal incidence, and the colour is that of its mirror reflection in daylight. They and ε are means over polarisations. The film is free-standing and has that mean ε, and the sunlight is AM1.5G. The sphere is far smaller than the wavelength, and a value for a range is a mean over photon energy. The dip is the lowest clear local minimum from 390 to 750 nm, and its place is only rough.", "The lowest plasmon is taken as the first energy at which ε₁ rises through zero with an ε₂ under 2, or under 5 if that zero is sharp. The strongest peak of energy loss can lie far higher. Over 8 eV ε₁ often grazes zero, so the plasmon can be many eV wide, and another zero could have counted. Its energy hasn't been tested against measurement."], "structure": {"cell": {"a": 8.333}, "sites": [["Y", "8c", 0.25, 0.25, 0.25], ["Ru", "2a", 0, 0, 0], ["Ru", "12d", 0.25, 0, 0.5], ["Ge", "12e", 0.3181, 0, 0]], "relaxed_in": "r²SCAN", "starting_structure": "a calculated one from the Alexandria database"}, "values": {"unscreened_plasma_energy_of_free_electrons_eV": 2.39, "lowest_plasmon_eV": 17.72, "interband_onset_eV": null, "reflectance_percent": {"450 nm": 51, "550 nm": 53, "633 nm": 57, "650 nm": 57}, "permittivity_at_633_nm": {"ε1": 3.1, "ε2": 27}, "dip_in_reflectance": {"wavelength_nm": 480, "reflectance_percent": 46}, "interband_ε2": {"0.5 eV": 47, "0.75 eV": 38, "1 eV": 29, "1.25 eV": 30, "1.5 eV": 23, "2 eV": 27, "3 eV": 19, "5 eV": 11}, "colour_CIELAB": {"L*": 78, "a*": 5, "b*": 3, "C*": 6}, "sunlight_absorbed_by_an_opaque_piece_percent": 45, "daylight_through_a_10_nm_film_percent": 22, "absorption_of_a_small_sphere_in_water_um2_per_um3": {"400 to 700 nm": 12, "700 to 1350 nm": 4.4}, "mean_interband_ε2_from_800_to_2500_nm": 32}, "ground_state": {"method": "r²SCAN", "program": "dft", "energy_above_hull_meV_per_atom": 51, "magnetic_order": "none"}, "notes_on_the_results": {"notes": ["The mean ε₁ first rises through zero at 0.55 eV, but with an ε₂ of 46 that is too damped to count as a plasmon. The lowest zero that is sharp, or has little loss, is the plasmon at 17.72 eV.", "Up to 8 eV, the mean ε₂ of the transitions between bands has local peaks of 22 at 2.8 eV and 13 at 4.8 eV. It is already over 1 at 0.3 eV, the lowest energy that is looked at, so no onset is given. A clear window, in which it stays under 1 just above the plasmon, is looked for only where the plasmon lies under 5 eV.", "Between 0.5 and 5 eV, a small sphere of it in water absorbs with its most prominent peak at 4.16 eV, where its cross-section for each volume is 41 μm² per μm³ and ε is 0.48 + 9.3i. The sphere's plasmon needs ε₁ near −3.5 and a small ε₂."]}, "run_times": {"this_property": ["r²SCAN single point with independent-particle optics (17 atoms, 6×6×6 k-mesh, 263 bands, k·p interpolation between the k-points): 2.4 min on 4 vCPUs (Intel Xeon)."]}}